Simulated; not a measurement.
{"formula": "Ti5Ta5P6", "space_group": "Amm2", "property": "relaxed structure and formation energy", "method": {"name": "r²SCAN", "program": "dft", "known_error": "On compounds other than oxides and halides in our tests, it missed measured formation enthalpies by 0.06 eV per atom and volumes by 1.6% on average. Its competing phases and elements may have used any of our builds. Put on one zero, their energies agreed within 0.13 meV per atom in nine of ten, but about one magnetic run in fifty ended in another state."}, "notes": ["A learned potential took the relaxation's first steps, and DFT finished it. No distortion of lower symmetry was looked for, except any that an order of spins or orbitals brings, so the crystal may be unstable against one.", "The values with spin–orbit coupling rest on a further run, with no atom moved. All the others leave it out.", "The hull is built from a list of measured and predicted phases of these elements, in the same method. Most of those were relaxed by a learned potential and then loosely by DFT, which in a few left the potential's cell as it was.", "In our tests the cohesive energies of 22 transition metals missed by 0.4 eV per atom on average, and a compound carries its elements' errors in proportion.", "The states at the Fermi level are averaged over about 0.1 eV.", "A label such as Ti1 counts that element's sites, in the structure's order.", "The formation energy is relative to ω-Ti (lower in r²SCAN than its usual form), bcc Ta and black P (measured enthalpies usually start from red P or else from white P, which lies higher).", "Our list of phases has no other structure of this formula, so none was compared."], "values": {"formation_energy_eV_per_atom": -0.983, "energy_above_hull_meV_per_atom": 81, "cohesive_energy_eV_per_atom": 6.2, "band_gap_eV": 0.0, "states_at_fermi_level_per_eV_per_atom": 0.58, "unenhanced_sommerfeld_coefficient_mJ_per_K2_per_mol_of_atoms": 1.37, "density_g_per_cm3": 9.5, "volume_Å3_per_atom": 14.53, "magnetic_order": "none", "formation_energy_with_spin_orbit_eV_per_atom": -0.986, "band_gap_with_spin_orbit_eV": 0.0, "states_at_fermi_level_with_spin_orbit_per_eV_per_atom": 0.53, "dimensions_of_bonding": 3, "is_polar": true, "nearest_neighbours_Å": {"Ti–P": 2.48, "Ta–P": 2.5, "Ti–Ti": 2.53}, "neighbours": {"Ti1": "5 P (2 at 2.48, 1 at 2.57 and 2 at 2.74 Å), 4 Ti at 3.04 Å and 6 Ta (4 at 3.12 and 2 at 3.19 Å)", "Ti2": "3 Ti (1 at 2.53, 1 at 2.55 and 1 at 3.04 Å), 6 P (1 at 2.56, 4 at 2.57 and 1 at 2.60 Å) and 5 Ta at 3.02 to 3.07 Å [TiP₆ octahedron, angles 70 to 99°]", "Ta1": "5 P (2 at 2.52, 1 at 2.60 and 2 at 2.76 Å), 4 Ti at 3.07 Å and 6 Ta (2 at 3.12 and 4 at 3.13 Å)", "Ta2": "5 P at 2.50 to 2.74 Å, 5 Ti (2 at 3.02, 2 at 3.04 and 1 at 3.19 Å) and 5 Ta (4 at 3.13 and 1 at 3.22 Å)", "Ta3": "5 P at 2.51 to 2.74 Å, 6 Ti (2 at 3.05, 2 at 3.07 and 2 at 3.12 Å) and 4 Ta (1 at 3.12, 2 at 3.13 and 1 at 3.14 Å)", "P1 and P3": "4 Ta at 2.50 to 2.76 Å and 5 Ti at 2.48 to 2.60 Å", "P2": "3 Ta (2 at 2.51 and 1 at 2.60 Å) and 6 Ti (4 at 2.57 and 2 at 2.74 Å)", "P4": "5 Ta (2 at 2.52, 1 at 2.58 and 2 at 2.74 Å) and 4 Ti at 2.57 Å"}, "lowest_mixture_of_other_formulas": [{"formula": "Ti3P2", "space_group": "Pnma", "share_of_atoms": 0.521, "formation_energy_eV_per_atom": -1.274, "structure_is_by_analogy": true}, {"formula": "Ta2P", "space_group": "Pnnm", "share_of_atoms": 0.438, "formation_energy_eV_per_atom": -0.817, "structure_is_from": "the Materials Project"}, {"formula": "TaP", "space_group": "I4_1md", "share_of_atoms": 0.042, "formation_energy_eV_per_atom": -1.028, "structure_is_from": "the Materials Project"}], "energy_above_that_mixture_meV_per_atom": 81}, "structure": {"cell": {"a": 5.078, "b": 12.621, "c": 7.253}, "sites": [["Ti", "2a", 0, 0, 0], ["Ti", "8f", 0.2488, 0.1664, 0.2487], ["Ta", "2b", 0.5, 0, 0.5022], ["Ta", "4d", 0, 0.1274, 0.6204], ["Ta", "4e", 0.5, 0.1242, 0.8737], ["P", "2a", 0, 0, 0.3541], ["P", "2b", 0.5, 0, 0.1432], ["P", "4d", 0, 0.1936, 0.945], ["P", "4e", 0.5, 0.1981, 0.5506]], "relaxed_in": "r²SCAN", "before_relaxation": {"source": "a calculated one from the Alexandria database", "space_group": "Amm2", "cell": {"a": 5.1, "b": 12.656, "c": 7.28}, "sites": [["Ti", "2a", 0, 0, 0], ["Ti", "8f", 0.2488, 0.1666, 0.2485], ["Ta", "2b", 0.5, 0, 0.5028], ["Ta", "4d", 0, 0.1271, 0.6204], ["Ta", "4e", 0.5, 0.1237, 0.8732], ["P", "2a", 0, 0, 0.3529], ["P", "2b", 0.5, 0, 0.1442], ["P", "4d", 0, 0.1938, 0.9451], ["P", "4e", 0.5, 0.1984, 0.5501]]}}, "notes_on_the_results": {"notes": ["Through its 5 P, Ti1 shares faces with 4 Ti, edges with 6 Ta, and corners with 10 Ti (Ti–P–Ti 125 to 139°) and 6 Ta. Through its 6 P, Ti2 shares faces with 3 Ti and 5 Ta, edges with 3 Ti, and corners with 8 Ti (Ti–P–Ti 125 to 146°) and 10 Ta. Through their 5 P, Ta1 and Ta3 each share faces with 4 Ti, edges with 2 Ti and 4 Ta, and corners with 8 Ti and 8 Ta (Ta–P–Ta 76 to 142°). Through its 5 P, Ta2 shares faces with 4 Ti, edges with 6 Ta, and corners with 11 Ti and 5 Ta (Ta–P–Ta 80 to 139°).", "No lower state came from starting with parallel or opposed spins. The first, coarse run had moments, which died in the relaxation."]}, "run_times": {"relaxation_and_ground_state": ["The learned potential PET-MAD, first guess at the structure, which DFT may not use (16 atoms): 18 s on 4 vCPUs (AMD EPYC).", "r²SCAN single point, 7 runs (16 atoms): from 28 s (175 k-points, light settings) to 41 s (252 k-points, light settings) on 4 vCPUs (Intel Xeon), summing to 3.9 min.", "r²SCAN single point, 9 runs: from 9 s (16 atoms, 420 k-points) to 91 s (32 atoms, 126 k-points, spin-polarised, light settings) on 16 vCPUs, summing to 5.2 min.", "r²SCAN relaxation, 2 runs (16 atoms, 150 k-points, spin-polarised, 7 steps): 57 to 93 s each on 16 vCPUs.", "r²SCAN single point with band energies (16 atoms, 192 k-points, bands at 168 k-points): 24 s on 16 vCPUs (AMD EPYC).", "r²SCAN single point with density of states (16 atoms, 90 k-points, 720-point k-mesh for the density of states): 15 s on 16 vCPUs (AMD EPYC).", "r²SCAN+SOC single point with density of states (16 atoms, 90 k-points, 720-point k-mesh for the density of states): 44 s on 16 vCPUs (AMD EPYC).", "Together these used 2.7 vCPU-hours."]}}